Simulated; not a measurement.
{"material": "amorphous SiO₂/largely crystalline HfO₂ with an oxide layer of 75% Y and 25% Lu", "family": "dipole layers between amorphous silica and largely crystalline hafnia", "design": {"dopant": "Y", "codopant": "Lu", "share": 25}, "added_cations_1e14_per_cm2": {"Lu": 1.81, "Y": 5.44}, "method": "Learned potentials made this structure. NEP89 quenched the two films, and PET-MAD relaxed them, and then, with every mass set to 25 u, melted the middle of the stack at 5000 K, held it at 3200 K for 4.5 ps, cooled it to 1400 K in 9 ps and then to 100 K, and relaxed it. r²SCAN at 500 eV (PAW, Γ point, dipole correction) then relaxed it for up to 12 steps, towards 0.12 eV/Å. Atoms tagged 0 stayed where the potentials put them, and those tagged 2 moved as one body. The undoped stacks' and crystalline oxides' values were calculated beforehand in the DFT code, with the same PAW files. A threshold shift is the vacuum step of a blank, which is the same stack with a layer of HfO₂, less this stack's.", "check_against_measurements": "This method missed its check: for six elements, differences between mean shifts were 0.32 V off, where 0.25 was allowed and predicting no change gives 0.44. That supports a large change's direction, and not its size. The other quantities are unchecked. No measured shift was compared for Lu. Measured with Y alone, in other stacks: −0.14 V for 0.1 nm of its oxide, and −0.22 V for 0.7 nm (Zheng et al., IEEE Transactions on Electron Devices, 2022).", "limits": "There is no silicon channel, gate metal or fixed charge, and the layer was put at the interface by hand. The potentials have no explicit long-range electrostatics. PET-MAD's energies favour large dipoles more than r²SCAN's do, so it probably exaggerates differences between layers. The slab's free faces can set its gap. The melt's height is fixed by an assumed volume for each oxide, which the added thickness mostly repeats.", "note": "This is one small glass. Its step scatters from glass to glass by 0.6 to 1.2 V, depending on the layer, so only the mean of many is a prediction. A state's shares are as the DFT code divides it among the atoms, and another division would give other shares.", "zero_of_the_shifts": "The blank only adds HfO₂ to HfO₂, which should shift nothing, yet its vacuum step lies 0.26 ± 0.05 V from that of the stack with no layer, for an unknown cause. So the zero of these shifts is unsure by about that much, and those from the blank were mostly more negative than the measured ones.", "threshold_shift_of_all_cells_V": {"mean": -0.288, "standard_error": 0.077, "cells": 128, "mean_from_the_stack_with_no_layer": -0.024}, "r2SCAN": {"vacuum_step_hafnia_less_silica_eV": -1.327, "slab_gap_eV": 4.479, "highest_filled_state_shares": {"O": 0.95, "Si": 0.0, "Hf": 0.05, "Y": 0.0, "Lu": 0.0}, "lowest_empty_state_shares": {"O": 0.62, "Si": 0.07, "Hf": 0.03, "Y": 0.25, "Lu": 0.03}, "threshold_shift_V": -0.617, "largest_force_left_eV_per_angstrom": 0.104, "dopants": {"Lu": {"effective_coordination_number": 5.76, "oxygen_bond_angstrom": 2.247, "share_of_its_oxygens_on_Si": 0.54, "share_of_its_oxygens_on_Hf": 0.46}, "Y": {"effective_coordination_number": 4.6, "oxygen_bond_angstrom": 2.239, "share_of_its_oxygens_on_Si": 0.62, "share_of_its_oxygens_on_Hf": 0.38}}, "Si_O_Si_bridges": 41, "oxygens_on_one_Si": 14, "O_O_bonds": 0}, "structure_from_the_learned_potentials": {"cell_angstrom": [10.5, 10.5, 29.0], "elements": "O O O O O Si Si O Si Si Si Si O O O O O O Si O O O Si O Si Si O Si Si O O O O O O Si O O O O Si O O O O Si Si Si O O O Si Si Si O O O O O O O Si O O O Si O O Si Si O O Hf Hf O Hf Hf O Hf O O O O O Hf O O O O Hf O O Hf Hf Hf Hf Hf O Hf O O Hf Hf O O O O O O O O Hf O O Hf O Hf O O O O O Hf O O Hf O O O O O Hf O O O O Hf O Hf O O O Hf O Y O O Y O O O Lu O O Y O O Y O Y Lu O Y O", "tags": "11100010101011010011110001001100010111001110101101010011110111000111000021212112221112111112212111112221211122222222222121111112212221112112122211111111111111111111", "positions_angstrom": [[7.484, 0.274, 10.15], [1.159, 7.853, 9.519], [10.373, 8.984, 14.934], [3.056, 2.138, 5.199], [9.836, 2.84, 7.492], [6.588, 8.017, 8.449], [9.172, 6.59, 12.326], [6.633, 6.939, 7.244], [2.697, 8.234, 9.194], [5.746, 5.693, 6.756], [4.958, 3.659, 11.096], [9.728, 3.36, 5.938], [9.203, 8.171, 12.735], [3.808, 2.907, 14.701], [7.892, 8.933, 8.294], [1.794, 10.353, 11.391], [4.562, 0.267, 6.366], [6.863, 2.815, 7.432], [6.24, 6.553, 11.311], [10.091, 1.328, 11.973], [3.243, 5.918, 13.132], [6.491, 7.359, 9.939], [1.737, 2.535, 6.033], [1.404, 1.349, 7.109], [3.181, 6.99, 6.612], [0.695, 6.342, 9.89], [0.522, 5.616, 8.441], [4.098, 9.515, 7.233], [8.842, 8.835, 14.181], [3.081, 8.652, 13.101], [2.936, 9.624, 8.385], [5.341, 8.984, 8.122], [10.031, 4.957, 6.063], [9.871, 9.814, 10.239], [1.696, 6.51, 6.211], [0.355, 0.488, 10.843], [3.467, 8.423, 10.592], [4.542, 7.292, 14.879], [3.284, 7.019, 8.247], [5.412, 4.876, 8.118], [3.198, 9.585, 11.719], [0.644, 1.531, 9.594], [5.562, 5.132, 11.02], [1.871, 3.975, 6.801], [5.777, 4.368, 14.16], [6.883, 3.196, 5.837], [2.381, 4.881, 12.114], [5.234, 2.885, 13.899], [3.531, 8.483, 6.11], [3.415, 3.779, 11.488], [0.426, 2.668, 5.077], [4.048, 7.362, 13.346], [5.512, 3.273, 8.232], [0.095, 1.511, 8.064], [9.897, 6.349, 10.884], [9.597, 5.751, 13.657], [1.864, 5.687, 10.806], [5.576, 2.673, 12.261], [6.562, 4.777, 5.708], [4.514, 10.484, 11.924], [7.607, 6.176, 12.103], [8.628, 10.117, 9.186], [9.449, 0.382, 7.967], [4.343, 6.039, 6.032], [8.344, 2.953, 5.229], [0.415, 10.452, 15.653], [5.377, 2.841, 9.775], [5.344, 7.418, 12.351], [0.892, 5.282, 6.903], [4.426, 1.811, 5.99], [4.299, 2.592, 7.413], [5.72, 2.302, 5.142], [7.399, 1.782, 23.493], [0.435, 2.819, 19.796], [2.146, 0.638, 23.912], [0.39, 8.01, 19.782], [3.899, 1.788, 23.493], [5.697, 9.445, 20.215], [9.206, 0.227, 18.561], [2.143, 5.892, 23.92], [0.396, 3.042, 21.914], [9.146, 8.331, 23.862], [5.674, 6.898, 20.061], [9.089, 9.44, 20.226], [3.896, 2.85, 19.694], [5.651, 0.638, 23.916], [3.929, 4.18, 18.107], [4.018, 6.699, 18.157], [2.266, 1.655, 19.966], [7.4, 2.793, 19.761], [9.099, 1.669, 19.986], [0.394, 5.567, 22.106], [3.894, 7.042, 23.49], [2.094, 0.132, 18.584], [9.147, 9.699, 22.384], [5.694, 5.456, 18.56], [7.415, 8.052, 19.81], [5.612, 4.167, 20.221], [9.154, 5.41, 18.512], [9.231, 5.391, 16.455], [9.144, 5.89, 23.923], [0.396, 1.784, 23.493], [5.648, 9.703, 22.387], [7.346, 9.334, 18.193], [5.646, 5.894, 23.92], [2.142, 6.898, 19.898], [3.902, 9.428, 18.364], [2.238, 4.192, 20.185], [7.399, 0.316, 22.095], [5.646, 3.08, 23.867], [9.147, 3.076, 23.876], [2.146, 9.705, 22.384], [2.143, 8.333, 23.856], [0.395, 8.293, 21.903], [7.397, 7.039, 23.492], [0.395, 0.32, 22.098], [9.146, 4.449, 22.401], [7.406, 3.039, 21.914], [5.642, 8.334, 23.862], [2.128, 9.413, 20.252], [3.897, 8.294, 21.904], [0.432, 4.239, 18.38], [2.171, 5.475, 18.411], [0.355, 9.406, 18.373], [0.431, 1.399, 18.328], [5.646, 0.132, 18.479], [5.927, 5.644, 16.441], [7.401, 8.288, 21.906], [3.895, 5.566, 22.107], [7.432, 1.389, 17.97], [3.9, 0.32, 22.1], [5.646, 4.454, 22.398], [2.148, 3.079, 23.868], [9.488, 0.282, 16.43], [9.146, 4.161, 20.242], [8.0, 7.776, 15.109], [0.394, 7.041, 23.49], [7.421, 4.182, 18.323], [3.919, 8.006, 19.792], [9.145, 0.633, 23.914], [9.167, 6.888, 19.963], [7.398, 5.566, 22.106], [2.143, 4.452, 22.396], [3.898, 3.042, 21.911], [3.809, 0.835, 15.738], [7.352, 6.769, 18.176], [0.389, 6.757, 18.024], [6.563, 0.501, 12.059], [5.616, 1.675, 19.82], [5.867, 1.478, 14.385], [1.3, 4.154, 12.99], [7.607, 1.136, 15.679], [1.869, 10.255, 16.423], [5.648, 10.238, 16.373], [10.357, 2.676, 13.553], [3.842, 1.391, 17.84], [0.79, 1.122, 14.637], [7.77, 5.012, 14.938], [7.986, 10.198, 13.945], [0.286, 6.623, 15.785], [4.072, 5.156, 15.508], [2.117, 5.604, 16.289], [6.268, 7.929, 16.429], [8.426, 2.902, 14.719]]}, "structure_after_r2SCAN": {"cell_angstrom": [10.5, 10.5, 29.0], "elements": "O O O O O Si Si O Si Si Si Si O O O O O O Si O O O Si O Si Si O Si Si O O O O O O Si O O O O Si O O O O Si Si Si O O O Si Si Si O O O O O O O Si O O O Si O O Si Si O O Hf Hf O Hf Hf O Hf O O O O O Hf O O O O Hf O O Hf Hf Hf Hf Hf O Hf O O Hf Hf O O O O O O O O Hf O O Hf O Hf O O O O O Hf O O Hf O O O O O Hf O O O O Hf O Hf O O O Hf O Y O O Y O O O Lu O O Y O O Y O Y Lu O Y O", "tags": "11100010101011010011110001001100010111001110101101010011110111000111000021212112221112111112212111112221211122222222222121111112212221112112122211111111111111111111", "positions_angstrom": [[7.493, 0.275, 10.116], [1.164, 7.868, 9.507], [10.474, 8.921, 14.631], [3.056, 2.138, 5.199], [9.836, 2.84, 7.492], [6.588, 8.017, 8.449], [9.173, 6.57, 12.183], [6.633, 6.939, 7.244], [2.702, 8.237, 9.192], [5.746, 5.693, 6.756], [4.942, 3.635, 11.031], [9.728, 3.36, 5.938], [9.174, 8.162, 12.492], [3.883, 2.815, 14.567], [7.892, 8.933, 8.294], [1.773, 10.322, 11.394], [4.562, 0.267, 6.366], [6.863, 2.815, 7.432], [6.244, 6.512, 11.274], [10.045, 1.308, 11.918], [3.31, 5.871, 13.042], [6.516, 7.343, 9.925], [1.737, 2.535, 6.033], [1.404, 1.349, 7.109], [3.181, 6.99, 6.612], [0.71, 6.353, 9.861], [0.522, 5.616, 8.441], [4.098, 9.515, 7.233], [8.907, 8.802, 13.963], [3.067, 8.583, 13.078], [2.936, 9.624, 8.385], [5.341, 8.984, 8.122], [10.031, 4.957, 6.063], [9.882, 9.79, 10.205], [1.696, 6.51, 6.211], [0.348, 0.463, 10.823], [3.481, 8.434, 10.581], [4.597, 7.237, 14.802], [3.284, 7.019, 8.247], [5.412, 4.876, 8.118], [3.179, 9.565, 11.73], [0.655, 1.512, 9.584], [5.531, 5.114, 10.969], [1.871, 3.975, 6.801], [5.839, 4.313, 13.997], [6.883, 3.196, 5.837], [2.411, 4.861, 12.054], [5.295, 2.838, 13.765], [3.531, 8.483, 6.11], [3.393, 3.736, 11.385], [0.426, 2.668, 5.077], [4.078, 7.316, 13.289], [5.512, 3.273, 8.232], [0.095, 1.511, 8.064], [9.853, 6.301, 10.742], [9.695, 5.785, 13.493], [1.872, 5.723, 10.795], [5.586, 2.624, 12.143], [6.562, 4.777, 5.708], [4.478, 10.472, 12.005], [7.608, 6.095, 12.055], [8.636, 10.108, 9.17], [9.449, 0.382, 7.967], [4.343, 6.039, 6.032], [8.344, 2.953, 5.229], [0.568, 10.353, 15.361], [5.395, 2.799, 9.742], [5.373, 7.417, 12.296], [0.892, 5.282, 6.903], [4.426, 1.811, 5.99], [4.299, 2.592, 7.413], [5.72, 2.302, 5.142], [7.574, 1.635, 23.165], [0.602, 2.683, 19.474], [2.321, 0.491, 23.584], [0.552, 7.881, 19.467], [4.073, 1.642, 23.164], [5.858, 9.319, 19.895], [9.376, 0.098, 18.26], [2.318, 5.745, 23.592], [0.571, 2.895, 21.586], [9.321, 8.184, 23.534], [5.843, 6.781, 19.754], [9.262, 9.308, 19.905], [4.055, 2.722, 19.346], [5.826, 0.491, 23.588], [4.106, 4.07, 17.729], [4.185, 6.568, 17.842], [2.437, 1.52, 19.658], [7.568, 2.662, 19.442], [9.272, 1.534, 19.675], [0.568, 5.42, 21.777], [4.069, 6.895, 23.162], [2.258, 0.0, 18.279], [9.322, 9.552, 22.055], [5.884, 5.346, 18.277], [7.595, 7.934, 19.5], [5.77, 4.035, 19.895], [9.319, 5.297, 18.22], [9.394, 5.293, 16.175], [9.319, 5.743, 23.595], [0.57, 1.638, 23.165], [5.822, 9.556, 22.059], [7.502, 9.232, 17.887], [5.821, 5.747, 23.591], [2.306, 6.768, 19.595], [4.073, 9.291, 18.033], [2.416, 4.055, 19.846], [7.574, 0.17, 21.767], [5.82, 2.933, 23.539], [9.322, 2.93, 23.547], [2.32, 9.558, 22.056], [2.318, 8.186, 23.528], [0.57, 8.146, 21.575], [7.572, 6.892, 23.164], [0.57, 0.173, 21.769], [9.321, 4.302, 22.072], [7.58, 2.892, 21.586], [5.817, 8.187, 23.534], [2.299, 9.273, 19.922], [4.072, 8.147, 21.576], [0.591, 4.102, 18.062], [2.296, 5.355, 18.118], [0.508, 9.28, 18.055], [0.606, 1.27, 18.016], [5.792, 0.022, 18.193], [6.133, 5.576, 16.192], [7.576, 8.142, 21.578], [4.07, 5.419, 21.779], [7.585, 1.283, 17.701], [4.074, 0.173, 21.772], [5.821, 4.307, 22.069], [2.323, 2.932, 23.539], [9.647, 0.215, 16.134], [9.316, 4.021, 19.92], [8.09, 7.743, 14.897], [0.569, 6.894, 23.161], [7.59, 4.058, 18.014], [4.078, 7.872, 19.468], [9.32, 0.486, 23.585], [9.34, 6.758, 19.69], [7.573, 5.419, 21.778], [2.318, 4.305, 22.068], [4.073, 2.895, 21.582], [3.918, 0.699, 15.439], [7.55, 6.651, 17.903], [0.538, 6.634, 17.748], [6.578, 0.452, 12.006], [5.768, 1.558, 19.515], [5.975, 1.447, 14.223], [1.338, 4.159, 12.955], [7.722, 1.073, 15.478], [2.009, 10.098, 16.134], [5.798, 10.156, 16.088], [10.443, 2.636, 13.485], [3.986, 1.272, 17.551], [0.997, 1.039, 14.388], [7.855, 4.98, 14.727], [8.05, 10.165, 13.754], [0.427, 6.527, 15.478], [4.201, 5.046, 15.43], [2.211, 5.498, 16.032], [6.369, 7.876, 16.208], [8.499, 2.858, 14.552]]}, "run_times": ["melt and quench of 2 cells with the learned potential PET-MAD, 64 runs (164 atoms): 2,551 to 5,134 s each on 4 vCPUs (AMD EPYC, Intel Xeon).", "r²SCAN relaxation, 128 runs (164 atoms): 140 to 786 s each on 16 vCPUs (AMD EPYC, Intel Xeon).", "HSE06 single point, 4 runs (164 atoms): 558 to 772 s each on 16 vCPUs (AMD EPYC)."]}